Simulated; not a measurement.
{"formula": "Ba3Sb2", "space_group": "P-3m1", "property": "Mössbauer parameters", "of": {"nucleus": "121Sb"}, "method": {"name": "r²SCAN+rVV10", "program": "dft", "known_error": "In our tests its isomer shifts missed 16 measured ones by 0.5 mm/s on average, and its quadrupole couplings missed 83 measured ones of various elements, three of them Sb's, by 10% in the median."}, "notes": ["The parameters are for atoms at rest. Velocities are for the γ ray of 37.13 keV. The coupling is eQVzz, for the ground level's tabulated quadrupole moment Q of −543 mb (Stone, IAEA, INDC(NDS)-0833, 2021).", "The isomer shift is against InSb, from the density at the nucleus by a straight line that is fitted to the measured shifts of 16 sites. In our tests that line put InSb itself at +0.47 mm/s, and not at zero. How well it ranks similar crystals hasn't been tested.", "Spin–orbit coupling is left out, which can move the gradients at and beside Sb. In our tests it moved some heavy elements' by next to nothing, and Bi's in Bi₂Se₃ by over half."], "caution": "The crystal's structure or ground state is in some doubt; see the notes after the results.", "structure": {"cell": {"a": 5.888, "c": 7.326}, "sites": [["Ba", "1a", 0, 0, 0], ["Ba", "2d", "1/3", "2/3", 0.3028], ["Sb", "2d", "1/3", "2/3", 0.7877]], "relaxed_in": "r²SCAN+rVV10", "starting_structure": "a calculated one from the Open Quantum Materials Database"}, "values": {"sites": {"Sb": {"isomer_shift_mm_per_s": 1.11, "quadrupole_coupling_mm_per_s": 0.24, "Vzz_1e21_V_per_m2": -0.54, "asymmetry": 0, "Vzz_axis": "along c (towards a neighbouring Ba)"}}}, "ground_state": {"method": "r²SCAN+rVV10", "program": "dft", "energy_above_hull_meV_per_atom": 23, "magnetic_order": "none"}, "notes_on_the_results": {"notes": ["By Löwdin's projections, Sb's valence shell holds 1.54 s and 4.02 p electrons, of which the p orbital along the axis of Vzz holds 1.34 electrons, and the two across it 1.34 each on average. These counts move charge from anions to cations, so they compare only between sites with like neighbours, and to about 0.03 electron. In our tests an imbalance of under 0.2 electron followed the gradient poorly. In a few test crystals an s electron was worth about −19 mm/s of shift, and a p electron +1.", "The remaining notes are on the crystal's structure and ground state.", "The crystal lies 23 meV per atom above another structure of this formula, one from our own calculations in space group Pnma.", "In r²SCAN+rVV10, a gap as narrow as this crystal's is often half the real one, or less."]}, "run_times": {"this_property": ["r²SCAN+rVV10 single point with electric field gradients (5 atoms, 240 k-points): 11 s on 4 vCPUs (AMD EPYC).", "r²SCAN+rVV10 single point (5 atoms, 240 k-points): 14 s on 4 vCPUs (AMD EPYC).", "Together these used 1.7 vCPU-minutes."]}}